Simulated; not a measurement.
{"formula": "Al4C2SeS", "space_group": "I-4", "property": "point defect", "of": {"defect": "N on S's site"}, "method": {"name": "HSE06 supercell at one k-point, with the atoms held where r²SCAN left them after a search in PBEsol, and corrected for its size", "program": "VASP 6.6.1, with our DFT code for the band gap and the permittivities, and pydefect 0.10.1 for the correction", "known_error": "Only two deep acceptors' levels were checked, which were 0.06 and 0.13 eV deeper than measured; it binds localised holes less deeply than our study in r²SCAN, by up to 2 eV in the widest gaps."}, "notes": ["Charges from +1 to −1 were calculated, in a supercell of 64 atoms whose images lie 10.2 Å apart. There, at one mean-value k-point, away from Γ, VASP relaxed nine defect structures with PBEsol, and then, with r²SCAN, the best at each charge that the defect held. A relaxation stops, often at its first step in the second functional, once it is predicted to gain under 4 meV more in the first or 8 meV in the second, and that gain is counted. One that runs out of steps may have up to 50 meV left. The size correction (after Kumagai and Oba) uses a static permittivity of 9.1 to 10.9 by axis.", "Only the nearest neighbours are listed, so longer bonds may be left out.", "The remaining notes are on the crystal's structure and ground state.", "The gap in r²SCAN is typically 20 to 30% too narrow, by our tests."], "structure": {"cell": {"a": 5.099, "c": 9.741}, "sites": [["Al", "8g", 0.1685, 0.2448, 0.1273], ["C", "2a", 0, 0, 0], ["C", "2c", 0, 0.5, 0.25], ["Se", "2b", 0, 0, 0.5], ["S", "2d", 0, 0.5, 0.75]], "relaxed_in": "r²SCAN", "starting_structure": "a calculated one from the Open Quantum Materials Database"}, "values": {"host_band_gap_eV": 2.29, "stable_charges": [0, -1], "further_charges_may_be_stable": true, "transition_levels": [{"charges": "0/-1", "above_valence_band_eV": 0.35, "below_conduction_band_eV": 1.94}]}, "ground_state": {"method": "r²SCAN", "program": "our DFT code", "energy_above_hull_meV_per_atom": 8, "magnetic_order": "none"}, "notes_on_the_results": {"notes": ["VASP then ran HSE06 on two of the defect's structures and on the perfect cell, with the atoms held. Those are the states that were stable in r²SCAN or might become so, and the hybrid hasn't tested any other charge. The valence-band top is the perfect cell's highest level, moved by r²SCAN's step from its k-point to the true top, and the gap of 2.3 eV is HSE06's by our DFT code.", "As the Fermi level rises through the gap, the defect's charge goes from 0 to −1. (0/−1) lies 0.35 eV above the valence-band top and 1.94 eV below the conduction-band bottom. No positive state was found to be stable in the gap (but no starting structure put a second hole into the first one's distortion).", "Counting from the valence-band top, the study from r²SCAN's energies, in the same gap, has (0/−1) at 0.47 eV. That study's energy at a charge of 0 isn't plain r²SCAN's, whose self-interaction tends to spread a carrier. The trapped hole's energy is taken from its orbital, as calculated in the same structure without that carrier.", "At a charge of −1, it has 4 Al at 2.03 Å, where S had 4 Al at 2.42 Å. At a charge of 0, with one unpaired electron and 54% of the atoms' spin on one C, it has 4 Al at 1.94 to 2.05 Å, where S had 4 Al at 2.42 Å.", "With self-interaction taken out, the study in r²SCAN traps a hole 0.47 eV from the valence-band top, at a charge of 0. Methods can differ by half an eV or more on such a carrier, even on one structure."]}, "run_times": {"this_property": ["Our DFT code, r²SCAN single point (8 atoms, 75 k-points): 5 s on 4 vCPUs (AMD EPYC).", "Our DFT code, HSE06 single point with band energies (8 atoms, 75 k-points, bands at 2 k-points): 40 s on 16 vCPUs (AMD EPYC).", "Our DFT code, r²SCAN single point with band energies (8 atoms, 128 k-points, bands at 4 k-points): 7 s on 4 vCPUs (AMD EPYC).", "Our DFT code, r²SCAN DFPT Γ-point phonons, permittivity and Born charges with their ground state (8 atoms, 128 k-points, further k-points of its own for the field's response): 23 s on 16 vCPUs (AMD EPYC).", "pydefect, finite-size charge corrections, 15 runs: 2 to 3 s each on 4 vCPUs, summing to 35 s.", "Its runs, timed or not, include those on the perfect crystal, and the semilocal search for the defect's structures."]}}